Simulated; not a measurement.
{"formula": "Ni(CH3O2N2)2·2H2O", "space_group": "C2/c", "property": "effective masses", "method": {"name": "r²SCAN+U+rVV10 without spin–orbit coupling or phonons, as the bare bands' conductivity masses, averaged over each edge's carriers at 300 K", "program": "The DFT code and BoltzTraP2 26.3.1"}, "notes": ["A carrier's mass is the harmonic mean over directions.", "The distance to the next band is the least at one k-point, among the states within 0.1 eV of the edge.", "The moments are held in their order, which a real crystal may have lost at 300 K. Another order, even of nearly the same energy, can halve or double a heavy mass.", "Values are capped at 50 mₑ. A heavier mass is only rough, and the interpolation's noise can make it far too light.", "These masses can depend strongly on the U, and with the same U two codes differed by a quarter in one of our tests. Real carriers in such a crystal may hop as small polarons, which are left out.", "Coordinates of k are in the reciprocal axes of the conventional cell.", "The remaining notes are on the crystal's structure and ground state.", "In our tests on oxides of divalent Mn or Ni, the gap in r²SCAN with a U was mostly too narrow, by up to 1.8 eV.", "r²SCAN+U+rVV10 can choose the wrong magnetic order, or give one to a crystal that really has none."], "caution": "Some of these results are doubtful; see the notes after them.", "values": {"electron_mass_mₑ": 32, "electron_masses_by_direction_mₑ": {"along a": 17, "along b": 33, "normal to the ab plane": "over 50"}, "electron_density_of_states_mass_mₑ": 12, "effective_density_of_conduction_states_at_300_K_per_cm3": 1e+21, "conduction_bottom_at": "zone-boundary point k = (1, 0, −0.5)", "distance_to_the_next_conduction_band_of_its_spin_eV": 0.08, "hole_mass_mₑ": "over 50", "hole_masses_by_direction_mₑ": {"at 13° from [101]": 39, "at 6° from [10−1]": "over 50", "along b": "over 50"}, "hole_density_of_states_mass_mₑ": 17, "effective_density_of_valence_states_at_300_K_per_cm3": 1.8e+21, "valence_top_at": "zone-boundary point k = (0.5, 0.5, 0)", "distance_to_the_next_valence_band_of_its_spin_eV": 0.27}, "structure": {"cell": {"a": 11.631, "b": 6.724, "c": 10.286, "beta": 110.17}, "sites": [["Ni", "4a", 0, 0, 0], ["C", "8f", 0.2486, 0.0248, 0.0347], ["O", "8f", 0.053, 0.2651, 0.6112], ["O", "8f", 0.146, 0.4895, 0.975], ["O", "8f", 0.1494, 0.026, 0.4407], ["N", "8f", 0.1286, 0.1493, 0.1647], ["N", "8f", 0.2438, 0.0966, 0.157], ["H", "8f", 0.023, 0.3417, 0.9024], ["H", "8f", 0.0962, 0.3451, 0.5608], ["H", "8f", 0.1199, 0.3002, 0.1564], ["H", "8f", 0.1292, 0.1069, 0.2609], ["H", "8f", 0.1806, 0.3339, 0.7769]], "relaxed_in": "r²SCAN+U+rVV10 (U = 2.4 eV on Ni)", "starting_structure": "a calculated one from the Materials Project"}, "ground_state": {"method": "r²SCAN+U+rVV10", "program": "dft", "energy_above_hull_meV_per_atom": 93, "magnetic_order": "antiferromagnetic", "kind_of_order_is_decided_in_this_method": false}, "notes_on_the_results": {"notes": ["Electrons, whose edge lies at the zone-boundary point k = (1, 0, −0.5): 16.6 mₑ along a, 33.2 along b and 320 normal to the ab plane, with a harmonic mean of 32.2. Their density-of-states mass, with all bands and valleys, is 12.0 mₑ. At the edge's own wavevector, the next band of its spin lies 0.16 eV higher. Among the states within 0.1 eV of the edge, that vertical distance falls to about 0.08 eV.", "Holes, whose edge lies at the zone-boundary point k = (0.5, 0.5, 0): 39.1 mₑ at 13° from [101], 80 at 6° from [10−1] and 120 along b, with a harmonic mean of 64. Their density-of-states mass, with all bands and valleys, is 17.2 mₑ. At the edge's own wavevector, the next band of its spin lies 0.39 eV lower. Among the states within 0.1 eV of the edge, that vertical distance falls to about 0.27 eV.", "The remaining notes are on the crystal's structure and ground state.", "The magnetic order is undecided, since the lowest states are too close to rank with confidence.", "The gap depends on the order: in r²SCAN+U+rVV10 and on the same k-points, another state, with a net moment of 2.0 μB per formula unit, has a gap that is 0.14 eV narrower."], "on_the_method": {"known_error": "We have no test on magnets or on crystals of molecules or on bands as narrow as its electrons' and holes', whose masses depend strongly on the functional and the U, and whose real carriers often hop as small polarons."}}, "run_times": {"this_property": ["r²SCAN+U+rVV10 single point with band energies, 4 runs (46 atoms, 108 k-points, spin-polarised): from 29 s (bands at 66 k-points) to 57 s (bands at 320 k-points) on 16 vCPUs (AMD EPYC), summing to 2.9 min.", "BoltzTraP2, band interpolation and Boltzmann transport (46 atoms, 8 bands, 100 irreducible k-points): 5 s on 4 vCPUs (AMD EPYC).", "Together these used 46 vCPU-minutes."]}}